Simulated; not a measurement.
{"formula": "InTaO4", "space_group": "P2/c", "property": "point defect", "of": {"defect": "Ta on In's site"}, "method": {"name": "DD-RSH-CAM supercell at one k-point, with the atoms held where r²SCAN left them after a search in PBEsol, and corrected for its size", "program": "VASP 6.6.1, with our DFT code for the band gap and the permittivities, and pydefect 0.10.1 for the correction", "known_error": "This sort of defect wasn't checked systematically, but donors' levels deeper than 0.1 eV were 0.4 eV from measured ones on average, and anion vacancies' 0.2 eV."}, "notes": ["Charges from +2 to −2 were calculated, in a supercell of 96 atoms whose images lie 11.3 Å apart. There, at one mean-value k-point, away from Γ, VASP relaxed 16 defect structures with PBEsol, and then, with r²SCAN, the best at each charge that the defect held. A relaxation stops, often at its first step in the second functional, once it is predicted to gain under 4 meV more in the first or 8 meV in the second, and that gain is counted. One that runs out of steps may have up to 50 meV left. The size correction (after Kumagai and Oba) uses a static permittivity of 15 to 21 by axis.", "The remaining notes are on the crystal's structure and ground state.", "In a wide-gap oxide of Ti, V, Nb, Ta, Mo or W, the gap in r²SCAN is typically 0 to 15% below the measured edge of absorption, by our tests."], "caution": "Some of these results are doubtful; see the notes after them.", "structure": {"cell": {"a": 4.842, "b": 5.799, "c": 5.168, "beta": 91.31}, "sites": [["In", "2e", 0, 0.1771, 0.25], ["Ta", "2f", 0.5, 0.6732, 0.25], ["O", "4g", 0.2404, 0.1202, 0.5993], ["O", "4g", 0.2856, 0.397, 0.0633]], "relaxed_in": "r²SCAN", "starting_structure": "a measured one from the Crystallography Open Database"}, "values": {"stable_charges": null, "transition_levels": null}, "ground_state": {"method": "r²SCAN", "program": "our DFT code", "energy_above_hull_meV_per_atom": 0, "magnetic_order": "none"}, "notes_on_the_results": {"notes": ["VASP then ran DD-RSH-CAM on five of the defect's structures and on the perfect cell, with the atoms held. Those are the states that were stable in r²SCAN or might become so, and the hybrid hasn't tested any other charge. The valence-band top is the perfect cell's highest level, moved by r²SCAN's step from its k-point to the true top, and the gap of 6.5 eV is DD-RSH-CAM's by our DFT code. These values leave out spin–orbit coupling, which hardly changes the ground state's gap. DD-RSH-CAM's share of exact exchange falls from 100% at short range to 22% at long range, which is the inverse of the crystal's electronic permittivity, and is half way between at 0.3 Å. Where a band edge is made of d levels whose shell isn't full, DD-RSH-CAM's gap can be far too wide: by 1 to 3 eV in the monoxides from MnO to NiO (Liu et al., 2020, J. Phys.: Condens. Matter 32, 015502). In our tests it is 0.7 eV too wide in TiO₂, whose shell is empty, and in LiCoO₂, whose cobalt has no moment, it is 6.5 eV where HSE06 gives 4.2.", "Its levels in DD-RSH-CAM aren't settled, since at a charge of −1 a carrier has a wide orbital, which in so small a cell gains up to 0.4 eV too much by exchange with itself.", "Counting from the valence-band top, the study from r²SCAN's energies, in HSE06's gap of 5.3 eV, has (+2/+1) at 4.41 eV; (+1/0) at 4.81 eV. That puts (+2/+1) 0.89 eV and (+1/0) 0.49 eV below HSE06's conduction-band bottom.", "These further numbers aren't settled. By DD-RSH-CAM's own states, at +2, +1, 0, −1 and −2, (+2/+1) lies 1.43 eV below the conduction-band bottom, (+1/0) lies 0.72 eV below the conduction-band bottom and (0/−1) lies 0.14 eV below the conduction-band bottom. The energy of so spread an electron depends on the cell. At its one k-point, the perfect crystal's lowest empty level lies 0.16 eV above the conduction-band bottom, and the electron gains up to 0.38 eV by exchange with itself."]}, "run_times": {"this_property": ["Our DFT code, r²SCAN DFPT permittivity and Born charges with their ground state (12 atoms, 72 k-points, further k-points of its own for the field's response): 11 s on 16 vCPUs (Intel Xeon).", "Our DFT code, RPA@r²SCAN dielectric matrix at one q-point with its ground state (12 atoms, 4 k-points, 1,302 empty bands, 150 eV screening cutoff): 17 s on 16 vCPUs (AMD EPYC).", "Our DFT code, DD-RSH-CAM single point (12 atoms, 36 k-points): 28 s on 16 vCPUs (AMD EPYC).", "Our DFT code, DD-RSH-CAM's screened stand-in single point with band energies (12 atoms, 36 k-points, bands at 8 k-points): 66 s on 16 vCPUs (AMD EPYC).", "Our DFT code, r²SCAN single point (12 atoms, 72 k-points): 6 s on 4 vCPUs (AMD EPYC 9R45).", "Our DFT code, HSE06 single point with band energies (12 atoms, 36 k-points, bands at 8 k-points): 49 s on 16 vCPUs (AMD EPYC).", "Our DFT code, r²SCAN single point with band energies (12 atoms, 128 k-points, bands at 4 k-points): 11 s on 4 vCPUs (AMD EPYC).", "Our DFT code, r²SCAN DFPT Γ-point phonons, permittivity and Born charges with their ground state (12 atoms, 72 k-points, further k-points of its own for the field's response): 18 s on 16 vCPUs (AMD EPYC).", "pydefect, finite-size charge corrections, 18 runs: 2 to 3 s each on 4 vCPUs (AMD EPYC), summing to 45 s.", "Its runs, timed or not, include those on the perfect crystal, and the semilocal search for the defect's structures."]}}